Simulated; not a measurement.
{"material": "amorphous Al₆₂Y₃₁La₇ oxide", "family": "amorphous high-κ oxides", "design": {"base": "Al", "second": "Y", "second_percent": 31, "third": "La", "third_percent": 7, "fourth": null, "fourth_percent": 0, "nitrogen": 0}, "nominal_atomic_percent": {"Al": 24.8, "La": 2.8, "O": 60.0, "Y": 12.4}, "method": "One cell of this glass, which learned potentials quenched from the melt and DFT then relaxed. One cell's values scatter about the glass's. Springs kept the hot anions from pairing. So fast a quench leaves more disorder than a real glass has, and the composition may really crystallise or unmix. VASP then calculated the cells in r²SCAN+rVV10 at one k-point, without spin. A cell counts as relaxed if no force is over 0.15 eV/Å. A learned potential proposes how the ions follow a strain or a field, and directions in which it slides are pinned. That can leave one cell's modulus a fifth too high. The moduli are Voigt's averages, an upper bound. Neighbours are counted within 1.32 times the cation's usual distance to its three nearest anions, and their means are over the cations. The mean bond length averages each kind of bond's median. The formation energy is from the elements' crystals and molecules, whose runs had their own cutoff and k-meshes, with no correction. The electrons' responses are plain r²SCAN's. The spectrum is of independent electrons on a finer mesh, with the empty bands raised by HSE06's shift. Tauc's line is fitted where α is 30,000 to 200,000 per cm, and no gap is given where it ends well below the cells' lowest transitions. The index is at 633 nm, from ε∞ in a finite field, with that spectrum's dispersion.", "check_against_measurements": {"summary": "Against measurements on dense films and bulk glasses of oxides and oxynitrides, this method's mean error, and its root-mean-square error in a change, were: density 1% low and 5% (45 cases); Young's modulus 18% low and 21% (29 cases); index 1% high and 3% (34 cases); dielectric constant κ 3% low and 37% (76 cases); Tauc gap 13% low and 23% (31 cases, and 1 with no value). Over amorphous materials of all sorts, they were 1% high and 2% for 50 bond lengths, and 1% high and 13% for 53 coordination numbers. No formation energy or thermal conductivity was compared.", "properties": {"density": {"bar": "met", "least_change_taken_as_resolved": "12%"}, "Young's modulus": {"bar": "missed, with an error in a change of 21% (23% among films), against a bar of 11% and 64% for predicting no change", "least_change_taken_as_resolved": "26%"}, "refractive index": {"bar": "missed, with an error in a change of 4.1% among films, against a bar of 3.5% and 19% for predicting no change", "least_change_taken_as_resolved": "7%"}, "dielectric constant κ": {"bar": "missed, with an error in a change of 37% (45% among films), against a bar of 15% and 90% for predicting no change", "least_change_taken_as_resolved": "57%"}, "Tauc gap": {"bar": "missed, with an error in a change of 23%, against a bar of 9% and 39% for predicting no change", "least_change_taken_as_resolved": "26%"}, "mean bond length": {"bar": "missed, with an error in a change of 2.7% among films, against a bar of 2% and 22% for predicting no change", "least_change_taken_as_resolved": "4%"}, "mean coordination number": {"bar": "missed, with an error in a change of 13% (15% among films), against a bar of 10% and 69% for predicting no change", "least_change_taken_as_resolved": "17%"}}}, "atoms_in_the_cell": {"Al": 25, "La": 3, "O": 60, "Y": 12}, "density_g_per_cm3": 4.025, "youngs_modulus_gpa": 121.084, "mean_coordination": 5.125, "mean_bond_length_angstrom": 2.064, "formation_energy_ev_per_atom": -3.441, "bulk_modulus_gpa": 98.063, "shear_modulus_gpa": 46.779, "failures": [], "structure_from_the_learned_potential": {"cubic_cell_side_angstrom": 10.894, "positions_angstrom": {"Al": [[4.231, 1.274, 3.728], [7.818, 6.797, 1.502], [7.337, 4.584, 3.731], [5.813, 3.253, 1.613], [6.099, 4.466, 6.411], [0.762, 8.356, 0.871], [1.64, 6.991, 7.461], [4.138, 8.712, 6.671], [6.368, 1.553, 10.094], [1.514, 2.201, 10.372], [5.831, 1.321, 6.438], [3.424, 0.707, 8.201], [3.81, 8.989, 3.542], [4.164, 4.541, 3.762], [6.206, 9.382, 0.97], [7.081, 7.388, 7.188], [8.494, 2.775, 6.036], [1.898, 6.24, 3.997], [1.33, 4.521, 9.016], [10.166, 2.112, 1.537], [10.6, 5.56, 1.799], [2.393, 5.42, 0.806], [4.997, 6.376, 1.578], [1.203, 8.48, 5.212], [3.42, 7.964, 10.414]], "La": [[9.206, 10.765, 10.357], [5.889, 5.253, 9.413], [3.504, 0.258, 0.829]], "O": [[3.15, 5.366, 4.944], [0.14, 1.557, 2.963], [9.371, 6.42, 0.937], [1.916, 0.427, 7.195], [3.487, 2.863, 4.117], [4.209, 1.766, 6.973], [4.753, 8.918, 5.045], [2.176, 2.062, 1.159], [4.724, 4.484, 7.463], [6.767, 10.773, 10.873], [8.895, 0.893, 1.692], [0.883, 6.756, 5.53], [10.872, 9.68, 5.338], [7.78, 8.092, 5.787], [10.878, 9.05, 2.21], [5.036, 4.708, 2.202], [7.97, 1.755, 9.47], [7.537, 6.24, 3.153], [5.652, 10.064, 2.473], [2.259, 8.041, 3.812], [10.718, 8.845, 10.326], [1.175, 2.816, 8.616], [3.261, 10.726, 3.335], [7.264, 3.223, 2.599], [2.645, 5.13, 2.547], [9.193, 1.242, 5.616], [2.398, 8.961, 0.536], [6.769, 10.892, 7.129], [10.629, 1.864, 10.711], [4.988, 8.795, 10.688], [4.898, 0.896, 9.426], [8.089, 10.145, 4.091], [0.061, 7.676, 7.865], [10.496, 3.832, 1.584], [2.525, 7.584, 8.98], [7.137, 5.663, 7.11], [5.035, 1.767, 2.161], [5.666, 1.108, 4.705], [3.785, 6.367, 0.27], [9.623, 3.419, 7.23], [6.419, 6.31, 0.595], [0.934, 3.284, 5.433], [2.203, 4.17, 10.497], [2.287, 0.663, 9.724], [5.399, 7.816, 7.553], [5.779, 4.592, 4.672], [8.058, 5.215, 9.575], [1.829, 5.245, 7.523], [10.14, 10.765, 8.121], [8.604, 4.114, 4.86], [2.379, 8.419, 6.567], [7.86, 8.307, 8.552], [4.75, 7.644, 2.709], [3.984, 9.928, 7.934], [7.59, 8.522, 1.557], [10.728, 5.196, 9.448], [5.958, 3.129, 10.792], [6.825, 2.822, 6.575], [1.026, 6.526, 0.992], [0.292, 5.437, 3.502]], "Y": [[8.737, 10.019, 6.405], [9.58, 7.009, 9.497], [7.084, 0.853, 2.994], [6.755, 8.397, 3.907], [1.166, 9.616, 8.48], [0.199, 1.567, 6.887], [1.402, 3.197, 3.175], [5.956, 9.723, 8.805], [10.484, 4.987, 5.727], [9.303, 3.521, 9.411], [10.168, 10.529, 3.423], [3.001, 3.624, 6.438]]}}, "structure_relaxed_by_dft": {"cubic_cell_side_angstrom": 10.876, "positions_angstrom": {"Al": [[4.24, 1.287, 3.73], [7.796, 6.8, 1.503], [7.346, 4.566, 3.731], [5.801, 3.245, 1.615], [6.102, 4.453, 6.41], [0.737, 8.336, 0.895], [1.61, 7.004, 7.405], [4.145, 8.693, 6.677], [6.312, 1.554, 10.109], [1.548, 2.219, 10.289], [5.843, 1.303, 6.401], [3.417, 0.696, 8.185], [3.89, 9.022, 3.52], [4.164, 4.551, 3.782], [6.14, 9.331, 0.994], [7.087, 7.383, 7.214], [8.502, 2.767, 6.016], [1.912, 6.269, 3.986], [1.31, 4.518, 8.955], [10.235, 2.106, 1.481], [10.568, 5.559, 1.822], [2.365, 5.408, 0.803], [4.97, 6.342, 1.59], [1.247, 8.526, 5.173], [3.392, 7.941, 10.387]], "La": [[9.157, 10.732, 10.332], [5.805, 5.298, 9.393], [3.445, 0.251, 0.842]], "O": [[3.12, 5.356, 4.952], [0.212, 1.524, 2.909], [9.343, 6.395, 0.931], [1.923, 0.378, 7.172], [3.507, 2.869, 4.124], [4.218, 1.733, 6.945], [4.783, 8.903, 5.063], [2.163, 2.083, 1.11], [4.715, 4.465, 7.455], [6.691, 10.796, 0.096], [8.935, 0.91, 1.647], [0.88, 6.808, 5.507], [0.007, 9.716, 5.345], [7.795, 8.073, 5.81], [10.851, 8.988, 2.264], [5.023, 4.684, 2.212], [7.9, 1.692, 9.428], [7.543, 6.222, 3.151], [5.523, 9.957, 2.508], [2.314, 8.06, 3.795], [10.672, 8.838, 10.34], [1.392, 2.814, 8.491], [3.238, 10.745, 3.375], [7.252, 3.196, 2.607], [2.64, 5.14, 2.539], [9.196, 1.235, 5.576], [2.365, 8.938, 0.522], [6.761, 10.852, 7.103], [10.628, 1.913, 10.604], [4.95, 8.777, 10.663], [4.852, 0.898, 9.433], [8.071, 10.121, 4.058], [0.029, 7.664, 7.856], [10.512, 3.83, 1.599], [2.501, 7.546, 8.954], [7.119, 5.658, 7.114], [5.02, 1.747, 2.135], [5.705, 1.106, 4.661], [3.763, 6.353, 0.272], [9.629, 3.375, 7.239], [6.388, 6.325, 0.605], [0.938, 3.256, 5.42], [2.167, 4.186, 10.452], [2.256, 0.629, 9.698], [5.4, 7.797, 7.583], [5.785, 4.599, 4.675], [7.984, 5.242, 9.561], [1.757, 5.257, 7.451], [10.119, 10.757, 8.122], [8.618, 4.125, 4.872], [2.391, 8.423, 6.554], [7.85, 8.317, 8.581], [4.76, 7.569, 2.755], [3.993, 9.901, 7.943], [7.57, 8.531, 1.548], [10.656, 5.119, 9.381], [5.96, 3.153, 10.772], [6.831, 2.81, 6.558], [1.003, 6.518, 0.979], [0.299, 5.454, 3.514]], "Y": [[8.739, 10.001, 6.395], [9.559, 6.983, 9.494], [7.067, 0.803, 2.901], [6.761, 8.346, 3.936], [1.151, 9.601, 8.491], [0.219, 1.537, 6.849], [1.412, 3.206, 3.197], [5.953, 9.722, 8.81], [10.516, 4.991, 5.746], [9.165, 3.513, 9.395], [10.161, 10.531, 3.426], [2.979, 3.591, 6.462]]}}, "run_times": ["melt and quench on the learned potential PET-MAD-S 1.6 (with VASP's single points, to correct its pressure), 6 runs (100 atoms): 3,637 to 3,896 s each on 4 vCPUs (Intel Xeon).", "r²SCAN+rVV10 relaxation in VASP, 6 runs (100 atoms): 393 to 967 s each on 16 vCPUs (AMD EPYC, Intel Xeon).", "r²SCAN response to a field in VASP, 4 runs (100 atoms): 1,977 to 4,659 s each on 16 vCPUs (AMD EPYC).", "r²SCAN+rVV10 force constants in VASP, 4 runs (100 atoms): 473 to 756 s each on 16 vCPUs (AMD EPYC, Intel Xeon).", "r²SCAN+rVV10 elastic constants in VASP, 6 runs (100 atoms): 821 to 1,108 s each on 16 vCPUs (AMD EPYC, Intel Xeon).", "HSE06 levels in VASP, 4 runs (100 atoms): 182 to 246 s each on 16 vCPUs (AMD EPYC).", "r²SCAN optical spectrum in VASP, 4 runs (100 atoms): 596 to 1,171 s each on 16 vCPUs (AMD EPYC, Intel Xeon)."]}